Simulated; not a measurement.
{"formula": "Cs4Mg3H10", "space_group": "Cmce", "property": "relaxed structure and formation energy", "method": {"name": "r²SCAN", "program": "dft", "known_error": "On compounds other than oxides and halides in our tests, it missed measured formation enthalpies by 0.06 eV per atom and volumes by 1.6% on average. Its competing phases and elements may have used any of our builds. Put on one zero, their energies agreed within 0.13 meV per atom in nine of ten, but about one magnetic run in fifty ended in another state."}, "notes": ["A learned potential took the relaxation's first steps, and DFT finished it. No distortion of lower symmetry was looked for, except any that an order of spins or orbitals brings, so the crystal may be unstable against one.", "The hull is built from a list of measured and predicted phases of these elements, in the same method. Most of those were relaxed by a learned potential and then loosely by DFT, which in a few left the potential's cell as it was.", "The formation energy leaves out zero-point energy, which matters with so much hydrogen.", "A label such as Cs1 counts that element's sites, in the structure's order.", "The measured crystal that matches it was made under high pressure, and may be only metastable at normal pressure.", "The formation energy is relative to bcc Cs, hcp Mg and H₂ molecules.", "Our list of phases has no other structure of this formula, so none was compared.", "The gap in r²SCAN is typically 20 to 30% too narrow, by our tests."], "structure": {"cell": {"a": 6.236, "b": 14.729, "c": 13.708}, "sites": [["Cs", "8f", 0, 0.0464, 0.3609], ["Cs", "8f", 0, 0.2459, 0.1056], ["Mg", "4a", 0, 0, 0], ["Mg", "8f", 0, 0.1168, 0.8441], ["H", "8e", 0.25, 0.3918, 0.25], ["H", "8f", 0, 0.0235, 0.1416], ["H", "8f", 0, 0.2448, 0.8535], ["H", "16g", 0.2056, 0.0945, 0.9603]], "relaxed_in": "r²SCAN", "before_relaxation": {"source": "a calculated one from the Materials Project", "space_group": "Cmce", "cell": {"a": 6.238, "b": 14.731, "c": 13.693}, "sites": [["Cs", "8f", 0, 0.0463, 0.3607], ["Cs", "8f", 0, 0.2457, 0.1059], ["Mg", "4a", 0, 0, 0], ["Mg", "8f", 0, 0.1176, 0.8441], ["H", "8e", 0.25, 0.3911, 0.25], ["H", "8f", 0, 0.0231, 0.1417], ["H", "8f", 0, 0.2455, 0.8531], ["H", "16g", 0.2056, 0.0947, 0.9605]]}}, "values": {"formation_energy_eV_per_atom": -0.346, "energy_above_hull_meV_per_atom": 0, "cohesive_energy_eV_per_atom": 2.18, "band_gap_eV": 3.76, "gap_is_direct": false, "least_direct_gap_eV": 3.9, "density_g_per_cm3": 3.24, "volume_Å3_per_atom": 18.52, "magnetic_order": "none", "dimensions_of_bonding": 3, "is_polar": false, "nearest_neighbours_Å": {"Mg–H": 1.89, "Cs–H": 3.02}, "neighbours": {"Cs1": "10 H at 3.02 to 3.15 Å", "Cs2": "11 H at 3.12 to 3.46 Å", "Mg1": "6 H at 1.97 Å [MgH₆ octahedron, angles 81 to 99°]", "Mg2": "6 H at 1.89 to 2.08 Å [MgH₆ octahedron, angles 77 to 100°]", "H1": "2 Mg at 2.03 Å (173° apart) and 4 Cs (2 at 3.15 and 2 at 3.31 Å)", "H2 and H4": "2 Mg at 1.97 to 2.08 Å (85 to 86° apart) and 4 Cs at 3.02 to 3.31 Å", "H3": "1 Mg at 1.89 Å and 5 Cs at 3.08 to 3.46 Å"}, "shortest_distances_of_other_pairs_Å": {"Mg–Mg": 2.74, "Cs–Mg": 3.7}, "lowest_mixture_of_other_formulas": [{"formula": "CsMgH3", "space_group": "Pmmn", "share_of_atoms": 0.588, "formation_energy_eV_per_atom": -0.338, "structure_is_from": "the Materials Project"}, {"formula": "Cs2MgH4", "space_group": "I4/mmm", "share_of_atoms": 0.412, "formation_energy_eV_per_atom": -0.325, "structure_is_from": "the Materials Project"}], "energy_above_that_mixture_meV_per_atom": -13}, "measured": ["Measured at an unlisted temperature: a = 6.239 Å, b = 14.712 Å and c = 13.750 Å (Bertheville et al., Journal of Alloys and Compounds 330, 152, 2002; COD 1531177). That crystal had deuterium in place of hydrogen. That crystal was made under high pressure. The relaxed volume is 0.2% smaller. In the measured cell, the relaxed fractional coordinates put every atom but H within 0.08 Å of its measured place, and every H within 0.15 Å."], "notes_on_the_results": {"notes": ["Through its 6 H, Mg1 shares faces with 2 Mg. Through its 6 H, Mg2 shares a face with 1 Mg, and corners with 2 Mg (Mg–H–Mg 173°). That count leaves out Cs.", "The relaxed crystal is itself among the listed phases, one from the Materials Project, and the Materials Project or the COD lists a sample in its space group.", "No moments survive from a start with parallel spins.", "The band gap is indirect, from Γ to a point near k = (0.45, 0, 0). The least direct gap lies at a point near k = (0.4, 0, 0). Here k is in the reciprocal axes of the conventional cell."]}, "run_times": {"relaxation_and_ground_state": ["The learned potential PET-MAD, first guess at the structure, which DFT may not use (34 atoms): 15 s on 4 vCPUs (AMD EPYC).", "r²SCAN single point (34 atoms, 16 k-points, spin-polarised): 27 s on 4 vCPUs (AMD EPYC).", "r²SCAN single point (34 atoms, 80 k-points): 12 s on 16 vCPUs (AMD EPYC).", "r²SCAN relaxation (34 atoms, 16 k-points, 5 steps): 11 s on 16 vCPUs (AMD EPYC).", "r²SCAN single point with band energies, 2 runs (34 atoms, 16 k-points): 7 s (bands at 12 k-points) and 10 s (bands at 31 k-points) on 16 vCPUs (AMD EPYC).", "Together these used 13 vCPU-minutes."]}}